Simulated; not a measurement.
{"formula": "La4SnBiN", "space_group": "Cmcm", "property": "orbital make-up of the electronic states", "method": {"name": "r²SCAN+rVV10, with Löwdin's projections of the states", "program": "our DFT code", "known_error": "In our tests on 61 crystals, our DFT code and VASP agreed within 0.05 eV on a centre and 1 point on a share nine times in ten, but another choice of orbitals often changes a share by 10 to 60% of itself, and typically moves a centre by 0.1 eV, or by 0.3 for an early metal's d and 0.7 for a metal's p."}, "notes": ["Our DFT code projects the states on free atoms' orbitals, made orthogonal by Löwdin's method, and our own script averages over energy, so counts and shares are approximate.", "A shell's centre is the mean energy of the middle 80% of its filled states, over all its element's atoms, and its marks are the means around their 10% and 90% points. Its count includes its share of the bonds, so a formally empty shell has one too.", "What a shell has below the lowest energy that is counted, as in the 2s bands of N, O and F, is left out, so its count can be short.", "Energies are from the Fermi level, and states are counted down to −12 eV, or −17 for Sn 5s and Bi 6s. A shell may have gaps between its marks, so its centre is a mean and needn't be a level. Weight in a distant band can pull a mark far out, and the centre too.", "Densities of states are of both spins, and are converged to about 5%, except beside narrow peaks and in dips. Those at the Fermi level are averaged over about 0.1 eV, so beside a steep edge they take in its tail.", "The rest of the states lies in shells that aren't named, such as most elements' outer s, or in no orbital, as between the atoms. Most metals' empty p shells aren't projected on, so their neighbours' counts and shares take in part of that weight.", "The d shell of La is wide enough to take in part of the neighbours' states, so its weight in the filled states and at the Fermi level can be too high.", "The f shell of La is empty in the free atom, so its count is mixed in from other states, and its weight in the filled states and at the Fermi level depends much on the projection.", "These states are calculated without spin–orbit coupling, which would split Bi 6p and Sn 5p.", "The remaining notes are on the crystal's structure and ground state.", "r²SCAN+rVV10 can give a metal moments that are too large, or that the real one lacks, and can choose the wrong order."], "values": {"filled_shells": {"La 5d": {"electrons_per_atom": 1.9, "centre_eV": -2.17, "lower_mark_eV": -5.2, "upper_mark_eV": -0.3}, "La 4f": {"electrons_per_atom": 0.2, "centre_eV": -2.03, "lower_mark_eV": -3.8, "upper_mark_eV": -0.3}, "Sn 5s": {"electrons_per_atom": 1.4, "centre_eV": -7.04, "lower_mark_eV": -7.3, "upper_mark_eV": -6.5}, "Sn 5p": {"electrons_per_atom": 3.1, "centre_eV": -1.66, "lower_mark_eV": -2.6, "upper_mark_eV": -0.9}, "Bi 6s": {"electrons_per_atom": 1.6, "centre_eV": -11.0, "lower_mark_eV": -11.2, "upper_mark_eV": -10.9}, "Bi 6p": {"electrons_per_atom": 3.7, "centre_eV": -2.55, "lower_mark_eV": -3.4, "upper_mark_eV": -1.8}, "N 2p": {"electrons_per_atom": 3.8, "centre_eV": -3.31, "lower_mark_eV": -4.2, "upper_mark_eV": -2.1}}, "states_at_the_fermi_level_per_eV_per_atom": 0.49, "mean_states_per_eV_per_atom_in_ranges_from_the_fermi_level": {"−1.5 to 0 eV": 0.42, "−0.3 to 0 eV": 0.5, "0 to 0.3 eV": 0.8, "0 to 1.5 eV": 1.36}, "shares_at_the_fermi_level_percent": {"La 5d": 79, "La 4f": 8, "Sn 5p": 4, "N 2p": 2, "Bi 6p": 2, "the rest": 5}, "states_at_the_fermi_level_per_eV_per_atom_of_its_element": {"La 5d": 0.68, "La 4f": 0.071, "Sn 5s": 0.005, "Sn 5p": 0.15, "Bi 6s": 0.004, "Bi 6p": 0.065, "N 2p": 0.073}}, "structure": {"cell": {"a": 6.897, "b": 17.839, "c": 6.869}, "sites": [["La", "4c", 0, 0.0709, 0.25], ["La", "4c", 0, 0.4145, 0.25], ["La", "8d", 0.25, 0.25, 0], ["Sn", "4c", 0, 0.8884, 0.25], ["Bi", "4c", 0, 0.6087, 0.25], ["N", "4c", 0, 0.2798, 0.25]], "relaxed_in": "r²SCAN+rVV10", "starting_structure": "a calculated one from the Alexandria database"}, "ground_state": {"method": "r²SCAN+rVV10", "program": "our DFT code", "energy_above_hull_meV_per_atom": 63, "magnetic_order": "ferromagnetic"}, "notes_on_the_results": {"notes": ["Within 1.5 eV of the Fermi level the density of states, per eV and atom and averaged over about 0.1 eV, is highest (5.00) at the upper end of that range. Within 1.5 eV of the Fermi level it is lowest (0.11) at −0.70 eV."]}, "run_times": {"this_property": ["Our DFT code, r²SCAN+rVV10 single point with density of states (14 atoms, 180 k-points, 10×10×10 k-mesh for the density of states, spin-polarised): 6.0 min on 16 vCPUs (Intel Xeon)."]}}